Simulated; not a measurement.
{"formula": "YCoPdGe2", "space_group": "I-4m2", "property": "orbital make-up of the electronic states", "method": {"name": "r²SCAN, with Löwdin's projections of the states", "program": "our DFT code", "known_error": "In our tests on 61 crystals, our DFT code and VASP agreed within 0.05 eV on a centre and 1 point on a share nine times in ten, but another choice of orbitals often changes a share by 10 to 60% of itself, and typically moves a centre by 0.1 eV, or by 0.3 for an early metal's d and 0.7 for a metal's p."}, "notes": ["Our DFT code projects the states on free atoms' orbitals, made orthogonal by Löwdin's method, and our own script averages over energy, so counts and shares are approximate.", "A shell's centre is the mean energy of the middle 80% of its filled states, over all its element's atoms, and its marks are the means around their 10% and 90% points. Its count includes its share of the bonds, so a formally empty shell has one too.", "Energies are from the Fermi level, and states are counted down to −12 eV, or −17 for Y 4d, Ge 4s and Ge 4p. A shell may have gaps between its marks, so its centre is a mean and needn't be a level. Weight in a distant band can pull a mark far out, and the centre too.", "Densities of states are of both spins, and are converged to about 5%, except beside narrow peaks and in dips. Those at the Fermi level are averaged over about 0.1 eV, so beside a steep edge they take in its tail.", "The rest of the states lies in shells that aren't named, such as most elements' outer s, or in no orbital, as between the atoms. Most metals' empty p shells aren't projected on, so their neighbours' counts and shares take in part of that weight.", "The d shell of Y is wide enough to take in part of the neighbours' states, so its weight in the filled states and at the Fermi level can be too high.", "The remaining notes are on the crystal's structure and ground state.", "r²SCAN puts the magnetic metals Cr, Fe and Co too low in energy beside many of their compounds, so one that has been made can seem unstable, most of all where that element is among its competing phases.", "r²SCAN can give a metal moments that are too large, or that the real one lacks, and can choose the wrong order."], "values": {"filled_shells": {"Y 4d": {"electrons_per_atom": 2.1, "centre_eV": -2.58, "lower_mark_eV": -8.1, "upper_mark_eV": -0.4}, "Co 3d": {"electrons_per_atom": 7.8, "centre_eV": -2.21, "lower_mark_eV": -3.9, "upper_mark_eV": -0.8}, "Pd 4d": {"electrons_per_atom": 9.2, "centre_eV": -3.99, "lower_mark_eV": -5.6, "upper_mark_eV": -2.0}, "Ge 4s": {"electrons_per_atom": 1.4, "centre_eV": -9.42, "lower_mark_eV": -11.1, "upper_mark_eV": -4.1}, "Ge 4p": {"electrons_per_atom": 3.1, "centre_eV": -3.59, "lower_mark_eV": -6.5, "upper_mark_eV": -1.0}}, "states_at_the_fermi_level_per_eV_per_atom": 0.37, "mean_states_per_eV_per_atom_in_ranges_from_the_fermi_level": {"−1.5 to 0 eV": 0.69, "−0.3 to 0 eV": 0.41, "0 to 0.3 eV": 0.38, "0 to 1.5 eV": 0.43}, "shares_at_the_fermi_level_percent": {"Co 3d": 30, "Y 4d": 28, "Ge 4p": 22, "Pd 4d": 9, "Ge 4s": 3, "the rest": 8}, "states_at_the_fermi_level_per_eV_per_atom_of_its_element": {"Y 4d": 0.52, "Co 3d": 0.56, "Pd 4d": 0.17, "Ge 4s": 0.028, "Ge 4p": 0.21}}, "structure": {"cell": {"a": 4.118, "c": 10.15}, "sites": [["Y", "2a", 0, 0, 0], ["Co", "2c", 0, 0.5, 0.25], ["Pd", "2d", 0, 0.5, 0.75], ["Ge", "4e", 0, 0, 0.3776]], "relaxed_in": "r²SCAN", "starting_structure": "a calculated one from the Alexandria database"}, "ground_state": {"method": "r²SCAN", "program": "our DFT code", "energy_above_hull_meV_per_atom": 9, "magnetic_order": "antiferromagnetic"}, "notes_on_the_results": {"notes": ["Within 1.5 eV of the Fermi level the density of states, per eV and atom and averaged over about 0.1 eV, is highest (1.04) at −1.20 eV. Within 1.5 eV of the Fermi level it is lowest (0.32) at the upper end of that range."]}, "run_times": {"this_property": ["Our DFT code, r²SCAN single point with density of states (10 atoms, 294 k-points, 1,859-point k-mesh for the density of states, spin-polarised): 2.1 min on 16 vCPUs (AMD EPYC)."]}}